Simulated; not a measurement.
{"formula": "Gd(OH)2Br", "space_group": "P2_1/m", "property": "effective masses", "method": {"name": "r²SCAN+rVV10 without spin–orbit coupling or phonons, as the bare bands' conductivity masses, averaged over each edge's carriers at 300 K", "program": "The DFT code and BoltzTraP2 26.3.1"}, "notes": ["A carrier's mass is the harmonic mean over directions.", "The distance to the next band is the least at one k-point, among the states within 0.1 eV of the edge.", "The masses are averaged over magnetic domains.", "Spin–orbit coupling on its heavy atoms can change the masses markedly.", "The moments are held in their order, which a real crystal may have lost at 300 K. Another order, even of nearly the same energy, can halve or double a heavy mass.", "Values are capped at 50 mₑ. A heavier mass is only rough, and the interpolation's noise can make it far too light.", "The remaining notes are on the crystal's structure and ground state.", "The gap in r²SCAN+rVV10 is typically 20 to 30% too narrow, by our tests.", "r²SCAN+rVV10 can choose the wrong magnetic order, or give one to a crystal that really has none."], "caution": "Some of these results are doubtful; see the notes after them.", "structure": {"cell": {"a": 6.173, "b": 3.788, "c": 6.941, "beta": 110.57}, "sites": [["Gd", "2e", 0.2001, 0.25, 0.3816], ["O", "2e", 0.0627, 0.25, 0.6576], ["O", "2e", 0.6039, 0.25, 0.4218], ["H", "2e", 0.1776, 0.25, 0.7951], ["H", "2e", 0.6162, 0.25, 0.2866], ["Br", "2e", 0.7314, 0.25, 0.9375]], "relaxed_in": "r²SCAN+rVV10", "starting_structure": "a calculated one, made by putting other elements into a structure from the Materials Project or the Crystallography Open Database and relaxing it with the learned potential PET-OMat"}, "values": {"electron_mass_mₑ": "over 50", "electron_masses_by_direction_mₑ": {"at 8° from the normal to the bc plane": "over 50", "along b": "over 50", "at 8° from c": "over 50"}, "electron_density_of_states_mass_mₑ": 48, "effective_density_of_conduction_states_at_300_K_per_cm3": 8.4e+21, "distance_to_the_next_conduction_band_of_its_spin_eV": 0.0, "hole_mass_mₑ": 1.4, "hole_masses_by_direction_mₑ": {"along a": 0.62, "along b": 2.4, "normal to the ab plane": 12}, "hole_density_of_states_mass_mₑ": 2.3, "effective_density_of_valence_states_at_300_K_per_cm3": 8.7e+19, "distance_to_the_next_valence_band_of_its_spin_eV": 0.07}, "ground_state": {"method": "r²SCAN+rVV10", "program": "dft", "energy_above_hull_meV_per_atom": 0, "magnetic_order": "antiferromagnetic"}, "notes_on_the_results": {"notes": ["Electrons: 220 mₑ at 8° from the normal to the bc plane, 240 along b and 280 at 8° from c, with a harmonic mean of 250. Their density-of-states mass, with all bands and valleys, is 48.4 mₑ. At the edge's own wavevector, the next band of its spin lies 0.02 eV higher. Among the states within 0.1 eV of the edge, that vertical distance falls to zero.", "The conduction bottom is probably gadolinium's empty 4f level, as it chiefly was in 161 of the 162 similar crystals with such heavy electrons whose edges we analysed. The electrons' masses then depend strongly on where that level falls, and in one repeat a second code's was nearly three times as heavy.", "The magnetic cell is twice as large as the crystal's primitive cell. That folds the bands, so the next band can be the same one, brought from another wavevector.", "The remaining notes are on the crystal's structure and ground state.", "The crystal's strongest bonds, judged by their lengths, formed layers before its relaxation, and now form a three-dimensional network."], "on_the_method": {"known_error": "We have no test on magnets or on bands as narrow as its electrons', whose masses depend strongly on the functional, and whose real carriers often hop as small polarons."}}, "run_times": {"this_property": ["r²SCAN+rVV10 single point with band energies, 5 runs (24 atoms, 135 k-points, spin-polarised): from 25 s (bands at 95 k-points) to 2.4 min (bands at 320 k-points) on 16 vCPUs, summing to 6.0 min.", "BoltzTraP2, band interpolation and Boltzmann transport (24 atoms, 32 bands, 614 irreducible k-points): 19 s on 4 vCPUs (AMD EPYC).", "Together these used 97 vCPU-minutes."]}}